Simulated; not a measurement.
{"formula": "LaY3O6", "space_group": "C2", "property": "point defect", "of": {"defect": "Zr on Y's site", "site": ["Y", "4c", 0.0344, 0.2758, 0.7812]}, "method": {"name": "HSE06 supercell at one k-point, with the atoms held where r²SCAN left them after a search in PBEsol, and corrected for its size", "program": "VASP 6.6.1, with our DFT code for the band gap and the permittivities, and pydefect 0.10.1 for the correction"}, "notes": ["Where Zr has a partly filled d or f shell, its levels are less sure, since its structures and spins come from semilocal functionals, and a hybrid too can misplace such a shell. Much of the conduction-band bottom lies on La, whose 4f levels r²SCAN misplaces, so the defect's levels are less sure than usual.", "Each charge's spin was chosen at a k-point that splits degenerate levels, and in PBEsol unless another came close there, so a higher one may be the true one. Only the nearest neighbours are listed, so longer bonds may be left out.", "The remaining notes are on the crystal's structure and ground state.", "The gap in r²SCAN is typically 20 to 30% too narrow, by our tests."], "caution": "Some of these results are doubtful; see the notes after them.", "values": {"host_band_gap_eV": 5.19, "stable_charges": null, "transition_levels": [{"charges": "+1/-1", "above_valence_band_eV": null, "below_conduction_band_eV": null}]}, "structure": {"cell": {"a": 15.293, "b": 10.789, "c": 10.785, "beta": 134.85}, "sites": [["La", "2a", 0, 0, 0], ["La", "2a", 0, 0.4939, 0], ["La", "4c", 0.03, 0.7764, 0.2831], ["Y", "2b", 0, 0.0609, 0.5], ["Y", "2b", 0, 0.5543, 0.5], ["Y", "4c", 0.0344, 0.2758, 0.7812], ["Y", "4c", 0.2415, 0.2789, 0.7386], ["Y", "4c", 0.2485, 0.5261, 0.9667], ["Y", "4c", 0.2487, 0.0262, 0.5339], ["Y", "4c", 0.2497, 0.2742, 0.249], ["O", "4c", 0.1056, 0.4049, 0.7045], ["O", "4c", 0.114, 0.1517, 0.0087], ["O", "4c", 0.1152, 0.1755, 0.4747], ["O", "4c", 0.1156, 0.9096, 0.5266], ["O", "4c", 0.1232, 0.3699, 0.2684], ["O", "4c", 0.1227, 0.6482, 0.2189], ["O", "4c", 0.123, 0.6698, 0.7568], ["O", "4c", 0.1317, 0.8761, 0.993], ["O", "4c", 0.1519, 0.1361, 0.7811], ["O", "4c", 0.1534, 0.6302, 0.5256], ["O", "4c", 0.1565, 0.4112, 0.0219], ["O", "4c", 0.1591, 0.9171, 0.2917]], "relaxed_in": "r²SCAN", "starting_structure": "a guess, made by putting other elements into another crystal's structure, and relaxing or resizing it with learned potentials"}, "ground_state": {"method": "r²SCAN", "program": "our DFT code", "energy_above_hull_meV_per_atom": 22, "magnetic_order": "none"}, "notes_on_the_results": {"notes": ["Charges from +1 to −1 were calculated, in a supercell of 80 atoms whose images lie 10.8 Å apart. There, at one mean-value k-point, away from Γ, VASP relaxed 13 defect structures with PBEsol, and then, with r²SCAN, the best at each charge that the defect held. A relaxation stops, often at its first step in the second functional, once it is predicted to gain under 4 meV more in the first or 8 meV in the second, and that gain is counted. One that runs out of steps may have up to 50 meV left. The size correction (after Kumagai and Oba) uses a static permittivity of 14.0 to 14.2 by axis. Of three sites it is on the one that is lowest at a charge of +1, by 0.06 and 0.10 eV in PBEsol. Its other charges were started only there, and on another site its levels may differ. Of the seven sites that Y has, only three were calculated.", "VASP then ran HSE06 on two of the defect's structures and on the perfect cell, with the atoms held. Those are the states that were stable in r²SCAN or might become so, with any other spin that lay lowest in PBEsol but that neither of the two could hold, and the hybrid hasn't tested any other charge. The valence-band top is the perfect cell's highest level, moved by r²SCAN's step from its k-point to the true top, and the gap of 5.2 eV is HSE06's by our DFT code.", "As the Fermi level rises through the gap, the defect's charge seems to go from +1 to −1. (+1/−1) isn't settled: at a charge of 0, the search for a trapped electron found only one that has at most a quarter of its orbital on any one atom, and whose depth this method can't give. Such a carrier can still be a small polaron that one atom shares with its neighbours. By r²SCAN or r²SCAN+rVV10, with the self-interaction taken out, most that we examined had over two thirds of their orbital on seven atoms. Whatever that state's energy, the charges +1 and −1 cross 4.97 eV above the valence-band top and 0.22 eV below the conduction-band bottom, so the donor level is at least that deep. The charge of −1 may not be stable at all, since the state at a charge of 0 may lie lower.", "Counting from the valence-band top, the study from r²SCAN's energies, in the same gap, has (+1/−1) unsettled at 4.93 eV. Not all of that study's levels are settled.", "At a charge of +1, it has 6 O at 2.09 to 2.22 Å, where Y had 6 O at 2.25 to 2.35 Å. At a charge of −1, it has 6 O at 2.12 to 2.49 Å, where Y had 6 O at 2.25 to 2.35 Å, and lies 0.3 Å off the site.", "HSE06 often makes so wide a gap too narrow, by a few tenths of an eV or, in the widest, by over 2 eV, so levels may lie further from one edge or both than is given, and one just inside the true gap may be missed."], "on_the_method": {"known_error": "Twenty donors' levels were 0.13 eV from measured ones on average, but the eight deeper than 0.1 eV were 0.3 off and the worst 1.2."}}, "run_times": {"this_property": ["Our DFT code, r²SCAN single point (40 atoms, 24 k-points): 25 s on 16 vCPUs (Intel Xeon).", "Our DFT code, HSE06 single point with band energies (40 atoms, 2×2×2 k-mesh, bands at 1 k-point): 6.3 min on 16 vCPUs (Intel Xeon).", "Our DFT code, r²SCAN single point with band energies (40 atoms, 3×3×3 k-mesh, bands at 4 k-points): 33 s on 16 vCPUs (Intel Xeon).", "Our DFT code, r²SCAN DFPT Γ-point phonons, permittivity and Born charges with their ground state (40 atoms, 24 k-points, further k-points of its own for the field's response): 4.6 min on 16 vCPUs (AMD EPYC).", "pydefect, finite-size charge corrections, 22 runs: 2 to 4 s each on 4 vCPUs, summing to 60 s.", "Its runs, timed or not, include those on the perfect crystal, and the semilocal search for the defect's structures."]}}